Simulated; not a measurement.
{"formula": "Li2O2", "space_group": "Immm", "property": "orbital make-up of the electronic states", "method": {"name": "r²SCAN, with Löwdin's projections of the states", "program": "our DFT code", "known_error": "In our tests on 61 crystals, our DFT code and VASP agreed within 0.05 eV on a centre and 1 point on a share nine times in ten, but another choice of orbitals often changes a share by 10 to 60% of itself, and typically moves a centre by 0.1 eV, or by 0.3 for an early metal's d and 0.7 for a metal's p."}, "notes": ["Our DFT code projects the states on free atoms' orbitals, made orthogonal by Löwdin's method, and our own script averages over energy, so counts and shares are approximate.", "A shell's centre is the mean energy of the middle 80% of its filled states, over all its element's atoms, and its marks are the means around their 10% and 90% points. Its count includes its share of the bonds, so a formally empty shell has one too.", "What a shell has below the lowest energy that is counted, as in the 2s bands of N, O and F, is left out, so its count can be short.", "Energies are from the valence-band top, and states are counted down to −12 eV. A shell may have gaps between its marks, so its centre is a mean and needn't be a level. Weight in a distant band can pull a mark far out, and the centre too.", "The shares of the highest filled and the lowest empty state are means over any states that are degenerate with them. Those within 0.3 eV can differ, since a flatter band nearby can outweigh that state.", "The rest of the states lies in shells that aren't named, such as most elements' outer s, or in no orbital, as between the atoms. Most metals' empty p shells aren't projected on, so their neighbours' counts and shares take in part of that weight.", "The remaining notes are on the crystal's structure and ground state.", "The gap in r²SCAN is typically 20 to 30% too narrow, by our tests."], "caution": "The crystal's structure or ground state is in some doubt; see the notes after the results.", "values": {"filled_shells": {"O 2p": {"electrons_per_atom": 4.7, "centre_eV": -3.72, "lower_mark_eV": -6.1, "upper_mark_eV": -0.7}}, "shares_within_0.3_eV_of_the_valence_band_top_percent": {"O 2p": 99, "the rest": 1}, "shares_within_0.3_eV_of_the_conduction_band_bottom_percent": {"O 2p": 72, "the rest": 28}, "shares_of_the_highest_filled_state_percent": {"O 2p": 100}, "shares_of_the_lowest_empty_state_percent": {"O 2p": 69, "the rest": 31}}, "structure": {"cell": {"a": 3.053, "b": 4.148, "c": 5.325}, "sites": [["Li", "4i", 0, 0, 0.2821], ["O", "4g", 0, 0.3184, 0]], "relaxed_in": "r²SCAN", "starting_structure": "a guess, made by putting other elements into another crystal's structure, and relaxing or resizing it with learned potentials"}, "ground_state": {"method": "r²SCAN", "program": "our DFT code", "energy_above_hull_meV_per_atom": 51, "magnetic_order": "none"}, "notes_on_the_results": {"notes": ["The remaining notes are on the crystal's structure and ground state.", "The crystal lies 51 meV per atom above another structure of this formula, one from the Materials Project in space group P6_3/mmc."]}, "run_times": {"this_property": ["Our DFT code, r²SCAN single point with density of states (4 atoms, 10×10×10 k-mesh, 22×22×22 k-mesh for the density of states): 13 s on 4 vCPUs (AMD EPYC)."]}}